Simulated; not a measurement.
{"material": "amorphous Ge₂₂Sb₁₃S₄₄Se₂₁", "family": "selector and phase-change alloys", "design": {"base": "S", "second": "Ge", "second_percent": 22, "third": "Se", "third_percent": 21, "fourth": "Sb", "fourth_percent": 13}, "nominal_atomic_percent": {"Ge": 22.0, "S": 44.0, "Sb": 13.0, "Se": 21.0}, "method": "One cell of this glass, which learned potentials quenched from the melt and DFT then relaxed. One cell's values scatter about the glass's. The melts were cooled under a load, which was chosen to bring six trial glasses near their measured densities. So fast a quench leaves more disorder than a real glass has, and the composition may really crystallise or unmix. VASP then calculated the cells in r²SCAN+rVV10 at one k-point, without spin. A cell counts as relaxed if no force is over 0.15 eV/Å. A learned potential proposes how the ions follow a strain or a field, and directions in which it slides are pinned. That can leave one cell's modulus a fifth too high. The moduli are Voigt's averages, an upper bound. Neighbours are counted within 0.4 Å of the sum of their covalent radii but not across four-membered rings, and their means are over the atoms. The mean bond length averages each kind of bond's median. The formation energy is from the elements' crystals and molecules, whose runs had their own cutoff and k-meshes, with no correction. The electrons' responses are plain r²SCAN's. The spectrum is of independent electrons on a finer mesh, with the empty bands raised by HSE06's shift. Tauc's line is fitted where α is 100,000 to 400,000 per cm. The index is at 1550 nm, from that spectrum alone. The index leaves out the defects' absorption, below the Tauc gap or under 0.25 eV in r²SCAN. A nearly gapless cell's index can be a fifth from the others'.", "check_against_measurements": {"summary": "Against measurements on chalcogenide films and glasses, this method's mean error, and its root-mean-square error in a change, were: density 3% low and 4% (32 cases, and 1 with no value); Young's modulus 14% low and 20% (32 cases); index 7% high and 11% (18 cases); dielectric constant κ 4% high and 24% (8 cases, and 2 with no value); Tauc gap 22% low and 29% (27 cases). Over amorphous materials of all sorts, they were 1% high and 2% for 50 bond lengths, and 1% high and 13% for 53 coordination numbers. Between like materials the Tauc gap did no better than predicting no change. There were too few cases to judge dielectric constant κ. No formation energy or thermal conductivity was compared.", "properties": {"density": {"bar": "met", "least_change_taken_as_resolved": "10%"}, "Young's modulus": {"bar": "missed, with an error in a change of 20%, against a bar of 13% and 44% for predicting no change", "least_change_taken_as_resolved": "22%"}, "refractive index": {"bar": "missed, with an error in a change of 11%, against a bar of 3.5% and 22% for predicting no change", "least_change_taken_as_resolved": "13%"}, "mean bond length": {"bar": "missed, with an error in a change of 2.7% among films, against a bar of 2% and 22% for predicting no change", "least_change_taken_as_resolved": "4%"}, "mean coordination number": {"bar": "missed, with an error in a change of 13% (15% among films), against a bar of 10% and 69% for predicting no change", "least_change_taken_as_resolved": "17%"}}, "failed": {"Tauc gap, between like materials": "an error in a change of 29%, against a bar of 9% and 24% for predicting no change"}}, "atoms_in_the_cell": {"Ge": 22, "S": 44, "Sb": 14, "Se": 21}, "density_g_per_cm3": 3.648, "mean_coordination": 2.554, "mean_bond_length_angstrom": 2.356, "formation_energy_ev_per_atom": -0.228, "refractive_index": 2.44, "tauc_gap_ev": 1.714, "electronic_dielectric_constant": 6.252, "hse06_gap_between_levels_at_gamma_ev": 1.041, "failures": ["It gave no ions' response. The learned potential, which proposes the ions' moves, kept sliding into other minima.", "It gave no elastic constants. The learned potential, which proposes the ions' moves, kept sliding into other minima."], "structure_from_the_learned_potential": {"cubic_cell_side_angstrom": 14.159, "positions_angstrom": {"Ge": [[0.655, 3.129, 0.526], [9.727, 0.86, 13.465], [0.701, 7.736, 10.723], [7.567, 6.02, 11.461], [11.509, 3.503, 1.259], [0.666, 13.963, 1.408], [8.711, 10.384, 7.391], [12.031, 2.779, 7.132], [6.927, 13.022, 5.938], [0.253, 11.068, 9.629], [5.708, 10.496, 13.863], [3.086, 2.341, 11.892], [0.366, 11.246, 6.165], [11.251, 3.19, 4.232], [3.699, 3.278, 6.285], [12.434, 13.601, 7.918], [3.245, 6.261, 4.151], [10.54, 7.635, 12.405], [6.076, 8.3, 2.689], [6.721, 11.751, 2.734], [8.662, 7.528, 5.467], [3.076, 10.146, 11.303]], "S": [[5.131, 2.479, 1.209], [10.456, 8.695, 4.897], [7.126, 11.261, 12.333], [10.324, 7.2, 0.429], [13.488, 9.036, 9.472], [5.086, 12.063, 6.754], [3.616, 7.454, 6.007], [11.587, 5.926, 11.48], [5.441, 3.869, 7.52], [1.656, 11.486, 7.963], [11.295, 9.707, 12.165], [13.813, 9.163, 5.624], [12.05, 1.818, 2.637], [1.033, 6.321, 4.069], [1.817, 4.241, 7.111], [3.788, 9.493, 13.299], [5.415, 6.508, 11.395], [3.255, 0.391, 12.896], [13.636, 1.244, 7.432], [3.987, 4.135, 4.21], [5.305, 12.245, 1.031], [7.401, 8.602, 7.024], [11.575, 3.435, 9.187], [2.183, 2.3, 9.876], [10.65, 9.914, 8.355], [4.395, 11.474, 10.161], [8.663, 0.577, 11.513], [1.21, 11.314, 11.61], [6.595, 13.691, 3.821], [10.191, 4.549, 2.792], [1.358, 2.929, 2.605], [2.763, 8.306, 10.064], [12.53, 12.232, 6.163], [13.252, 12.974, 2.725], [14.024, 1.154, 13.96], [8.662, 7.952, 11.211], [12.999, 12.759, 9.923], [10.305, 2.004, 5.869], [7.749, 11.638, 9.086], [7.148, 2.677, 4.401], [8.761, 11.759, 5.655], [7.749, 7.01, 3.442], [1.723, 12.11, 0.776], [0.408, 7.771, 12.921]], "Sb": [[11.786, 8.237, 6.912], [6.374, 9.998, 10.377], [13.201, 9.716, 13.669], [4.69, 0.032, 7.978], [6.553, 4.851, 5.452], [2.662, 4.705, 9.416], [0.474, 10.947, 2.549], [7.385, 3.217, 2.034], [1.231, 6.929, 6.433], [5.218, 5.051, 13.443], [5.618, 0.897, 13.515], [9.853, 12.783, 10.53], [10.223, 13.259, 2.338], [10.446, 5.643, 9.253]], "Se": [[2.353, 0.955, 2.569], [6.964, 8.695, 0.551], [2.008, 11.646, 4.537], [3.319, 0.996, 5.974], [13.301, 4.932, 0.745], [10.163, 14.085, 8.321], [11.111, 13.198, 14.033], [12.864, 4.322, 5.543], [8.251, 0.722, 1.237], [5.558, 10.132, 4.044], [7.813, 5.126, 13.66], [10.714, 2.981, 13.248], [0.259, 5.563, 9.919], [9.104, 5.345, 6.214], [7.089, 0.766, 7.303], [8.237, 4.432, 9.892], [2.122, 4.141, 13.091], [11.958, 8.434, 1.381], [4.12, 7.048, 2.116], [8.848, 11.101, 1.907], [5.431, 2.948, 11.688]]}}, "structure_relaxed_by_dft": {"cubic_cell_side_angstrom": 14.261, "positions_angstrom": {"Ge": [[0.797, 2.861, 0.827], [9.705, 0.886, 13.854], [0.798, 7.871, 10.803], [7.734, 6.196, 11.519], [11.677, 3.353, 1.403], [0.515, 13.697, 1.567], [8.199, 10.212, 7.441], [12.189, 2.715, 7.283], [7.094, 13.116, 5.932], [0.294, 11.038, 9.449], [5.661, 10.619, 13.953], [3.455, 2.415, 12.297], [0.279, 11.401, 5.988], [11.388, 3.088, 4.335], [3.706, 3.472, 6.41], [12.464, 13.642, 7.985], [3.079, 6.467, 4.264], [10.756, 7.882, 12.287], [5.984, 8.309, 2.65], [6.731, 11.772, 2.778], [8.658, 7.426, 5.064], [3.239, 10.305, 11.199]], "S": [[4.65, 1.797, 1.686], [10.409, 8.646, 4.452], [7.044, 11.632, 12.586], [10.908, 7.562, 0.251], [13.77, 8.945, 9.283], [5.239, 12.313, 6.89], [3.33, 7.756, 6.077], [11.655, 5.991, 11.552], [5.529, 3.939, 7.577], [1.619, 11.571, 7.761], [11.486, 9.9, 11.712], [13.833, 9.314, 5.43], [12.136, 1.633, 2.782], [0.867, 6.329, 4.15], [1.888, 4.38, 7.394], [3.741, 9.694, 13.28], [5.603, 6.675, 11.504], [3.49, 0.293, 12.864], [13.771, 1.168, 7.71], [3.931, 4.383, 4.326], [5.156, 12.225, 1.177], [7.255, 8.282, 6.504], [11.79, 3.498, 9.314], [2.622, 2.539, 10.224], [10.433, 9.681, 8.039], [4.565, 11.592, 10.039], [8.59, 0.793, 11.897], [1.357, 11.501, 11.338], [6.585, 13.723, 3.828], [10.368, 4.449, 2.878], [1.227, 2.632, 2.985], [2.878, 8.375, 10.126], [12.56, 12.436, 6.07], [13.271, 12.137, 2.347], [14.217, 0.945, 0.004], [8.831, 8.13, 11.168], [12.905, 12.458, 9.823], [10.453, 1.953, 6.032], [8.186, 12.099, 9.487], [7.073, 2.927, 4.186], [8.762, 11.704, 5.731], [7.583, 6.797, 3.133], [1.863, 12.153, 0.666], [0.298, 8.205, 12.948]], "Sb": [[11.568, 8.208, 6.566], [6.725, 10.387, 10.455], [13.273, 10.335, 13.298], [4.965, 0.266, 7.98], [6.593, 4.964, 5.444], [2.918, 4.918, 9.606], [0.954, 10.606, 2.35], [6.62, 3.282, 1.777], [0.946, 7.214, 6.44], [5.534, 5.377, 13.83], [5.68, 0.616, 14.126], [9.881, 13.191, 10.932], [10.185, 13.12, 2.39], [10.628, 5.689, 9.284]], "Se": [[1.634, 0.477, 3.382], [6.822, 8.703, 0.485], [2.034, 11.806, 4.441], [3.458, 1.183, 6.017], [13.555, 4.698, 0.876], [10.272, 0.033, 8.526], [11.086, 13.245, 14.18], [13.075, 4.168, 5.641], [8.474, 0.788, 1.621], [5.541, 10.134, 4.051], [8.134, 5.44, 13.73], [10.874, 2.903, 13.51], [0.499, 5.582, 10.365], [9.261, 5.325, 5.986], [7.295, 0.912, 7.089], [8.375, 4.591, 9.921], [2.361, 4.003, 13.678], [11.887, 9.388, 1.044], [3.854, 7.305, 2.2], [8.757, 11.005, 1.884], [5.75, 3.1, 12.425]]}}, "run_times": ["melt and quench on a learned NEP in LAMMPS, and an anneal on PET-MAD-S 1.6, 6 runs (95 to 101 atoms): 653 to 803 s each on 4 vCPUs (Intel Xeon).", "r²SCAN+rVV10 relaxation in VASP, 6 runs (95 to 101 atoms): 353 to 3,164 s each on 16 vCPUs (AMD EPYC, Intel Xeon).", "r²SCAN response to a field in VASP, 4 runs (95 to 101 atoms): 1,294 to 2,706 s each on 16 vCPUs (AMD EPYC, Intel Xeon).", "r²SCAN+rVV10 force constants in VASP, 3 runs (95 to 101 atoms): 569 to 963 s each on 16 vCPUs (AMD EPYC, Intel Xeon).", "r²SCAN+rVV10 elastic constants in VASP, 5 runs (95 to 101 atoms): 773 to 1,552 s each on 16 vCPUs (AMD EPYC, Intel Xeon).", "HSE06 levels in VASP, 4 runs (95 to 101 atoms): 130 to 666 s each on 16 vCPUs (AMD EPYC, Intel Xeon).", "r²SCAN optical spectrum in VASP, 4 runs (95 to 101 atoms): 372 to 780 s each on 16 vCPUs (AMD EPYC).", "r²SCAN+rVV10 force constants in VASP, with no result: 453 s on 16 vCPUs (Intel Xeon).", "r²SCAN+rVV10 elastic constants in VASP, with no result: 297 s on 16 vCPUs (Intel Xeon)."]}